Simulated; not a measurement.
{"formula": "ScHf2Ru4Al", "space_group": "R-3m", "property": "Mössbauer parameters", "of": {"nucleus": "99Ru"}, "method": {"name": "r²SCAN", "program": "dft", "known_error": "In our tests its isomer shifts missed 11 measured ones by 0.06 mm/s on average, of a range of 1.9."}, "notes": ["The parameters are for atoms at rest. Velocities are for the γ ray of 89.4 keV. The coupling is eQVzz, for the excited level's tabulated quadrupole moment Q of +231 mb (Stone, IAEA, INDC(NDS)-0833, 2021). A site's number counts its element's sites in the structure's order.", "The isomer shift is against Ru metal, from the density at the nucleus by a straight line that is fitted to the measured shifts of 11 sites. Four of those are complex ions, which we calculated in salts of our own choice. We haven't compared this nucleus's calculated couplings with measured ones.", "Spin–orbit coupling is left out, which can move the gradients at and beside Hf. In our tests it moved some heavy elements' by next to nothing, and Bi's in Bi₂Se₃ by over half."], "values": {"sites": {"Ru1": {"isomer_shift_mm_per_s": -0.26, "quadrupole_coupling_mm_per_s": 0.58, "Vzz_1e21_V_per_m2": 7.53, "asymmetry": 0, "Vzz_axis": "along c (along its bonds to Hf and Sc)"}, "Ru2": {"isomer_shift_mm_per_s": -0.16, "quadrupole_coupling_mm_per_s": -0.28, "Vzz_1e21_V_per_m2": -3.66, "asymmetry": 0, "Vzz_axis": "along c (along its bonds to Al and Hf)"}}, "mean_isomer_shift_mm_per_s": -0.21}, "structure": {"cell": {"a": 4.481, "c": 21.808}, "sites": [["Sc", "3a", 0, 0, 0], ["Hf", "6c", 0, 0, 0.2464], ["Ru", "6c", 0, 0, 0.1257], ["Ru", "6c", 0, 0, 0.3774], ["Al", "3b", 0, 0, 0.5]], "relaxed_in": "r²SCAN", "starting_structure": "a calculated one from the Alexandria database"}, "ground_state": {"method": "r²SCAN", "program": "dft", "energy_above_hull_meV_per_atom": 18, "magnetic_order": "none"}, "notes_on_the_results": {"notes": ["By Löwdin's projections, Ru1's d orbitals hold 7.54 electrons, and dxy + dx²−y² − (dxz + dyz)/2 − dz² is −0.01, with z along the axis of Vzz; Ru2's d orbitals hold 7.52 electrons, and dxy + dx²−y² − (dxz + dyz)/2 − dz² is +0.04, with z along the axis of Vzz. These counts move charge from anions to cations, so they compare only between sites with like neighbours, and to about 0.03 electron. A positive imbalance makes Vzz more positive, but uneven p orbitals, which aren't counted, often outweigh it."]}, "run_times": {"this_property": ["r²SCAN single point with electric field gradients (8 atoms, 2,916 k-points): 16 s on 16 vCPUs (AMD EPYC).", "r²SCAN single point with electric field gradients (8 atoms, 1,372 k-points): 33 s on 4 vCPUs (AMD EPYC).", "r²SCAN single point (8 atoms, 864 k-points): 32 s on 4 vCPUs (AMD EPYC).", "Together these used 8.6 vCPU-minutes."]}}